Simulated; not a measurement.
{"formula": "Pd3RhO6", "space_group": "Cmmm", "property": "magnetic ground state among collinear orders", "method": {"name": "r²SCAN", "program": "dft", "known_error": "On oxides and halides that come out as metals without a U in our tests, it told rightly whether a magnet has a net moment or is an antiferromagnet in 25 of 44, and gave moments to 32 of 38 that have no magnetic order. Its competing phases and elements may have used any of our builds. Put on one zero, their energies agreed within 0.13 meV per atom in nine of ten, but about one magnetic run in fifty ended in another state."}, "notes": ["The moments are spins alone, and a site's is that within a sphere whose radius is about 0.4 of its atom's shortest bond. That holds only a third to three quarters of a 4d or 5d ion's spin.", "Without a U, r²SCAN can turn an insulating oxide or halide with moments into a metal.", "r²SCAN can give a metal moments that are too large, or that the real one lacks, and can choose the wrong order."], "caution": "Some of these results are doubtful; see the notes after them.", "values": {"magnetic_order": "antiferromagnetic", "kind_of_order_is_decided_in_this_method": true, "net_moment_μB_per_formula_unit": 0.0, "site_moments_μB": {"Rh": [0.46, -0.46]}, "list_of_orders": [{"order": "the ground state's order (spins opposed in all of the Rh–Rh pairs at 3.09 Å and none at 6.19 Å)", "energy_meV_per_magnetic_atom": -9.7}, {"order": "spins opposed in all of the Rh–Rh pairs at 3.09 Å and all at 6.19 Å (0.3 μB on Rh)", "energy_meV_per_magnetic_atom": -8.4}, {"order": "no moments", "energy_meV_per_magnetic_atom": 0}]}, "structure": {"cell": {"a": 7.316, "b": 10.004, "c": 3.08}, "sites": [["Pd", "2a", 0, 0, 0], ["Pd", "4f", 0.25, 0.25, 0.5], ["Rh", "2b", 0.5, 0, 0], ["O", "4j", 0, 0.3651, 0.5], ["O", "8p", 0.2046, 0.1261, 0]], "relaxed_in": "r²SCAN", "starting_structure": "a calculated one from the Alexandria database"}, "ground_state": {"method": "r²SCAN", "program": "dft", "energy_above_hull_meV_per_atom": 101}, "notes_on_the_results": {"notes": ["By their coarse meshes of k-points, the list's energies can be several meV off.", "Spins are opposed in all of the Rh–Rh pairs at 3.08 Å. The spins form alternating (001) layers, 3.1 Å apart.", "This is the lowest state found from 12 collinear starts. The list's distances and energies, per Rh, are from rougher runs with fewer k-points, on the structure relaxed from parallel spins. With the two compared states relaxed and with the full k-points, this state lies 17.3 meV per Rh below the state without moments.", "The ground state leaves out spin–orbit coupling, which is strong on Rh, and can change or remove the moments, and with them the order and any gap."]}}